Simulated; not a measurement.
{"formula": "CaZn3O4", "space_group": "Cm", "property": "point defect", "of": {"defect": "O vacancy", "site": ["O", "2a", 0.3087, 0, 0.2922]}, "method": {"name": "HSE06 supercell at one k-point, with the atoms held where r²SCAN left them after a search in PBEsol, and corrected for its size", "program": "VASP 6.6.1, with our DFT code for the band gap and the permittivities, and pydefect 0.10.1 for the correction", "known_error": "Seven anion vacancies' levels were 0.5 eV from measured ones on average."}, "notes": ["The remaining notes are on the crystal's structure and ground state.", "The gap of an oxide of Zn, Cd, In or tetravalent Sn in r²SCAN is often half the real one."], "caution": "Some of these results are doubtful; see the notes after them.", "values": {"host_band_gap_eV": 3.02, "stable_charges": [2, 0], "further_charges_may_be_stable": true, "transition_levels": [{"charges": "+2/0", "above_valence_band_eV": 2.56, "below_conduction_band_eV": 0.46}]}, "structure": {"cell": {"a": 12.103, "b": 3.374, "c": 5.784, "beta": 117.89}, "sites": [["Ca", "2a", 0, 0, 0], ["Zn", "2a", 0.2402, 0, 0.8913], ["Zn", "2a", 0.5006, 0, 0.4877], ["Zn", "2a", 0.7557, 0, 0.4133], ["O", "2a", 0.0552, 0, 0.6887], ["O", "2a", 0.3087, 0, 0.2922], ["O", "2a", 0.5742, 0, 0.2545], ["O", "2a", 0.7935, 0, 0.7895]], "relaxed_in": "r²SCAN", "starting_structure": "a calculated one from the Alexandria database"}, "ground_state": {"method": "r²SCAN", "program": "our DFT code", "energy_above_hull_meV_per_atom": 100, "magnetic_order": "none"}, "notes_on_the_results": {"notes": ["Charges from +2 to 0 were calculated, in a supercell of 72 atoms whose images lie 10.1 Å apart. There, at one mean-value k-point, away from Γ, VASP relaxed nine defect structures with PBEsol, and then, with r²SCAN, the best at each charge that the defect held. A relaxation stops, often at its first step in the second functional, once it is predicted to gain under 4 meV more in the first or 8 meV in the second, and that gain is counted. One that runs out of steps may have up to 50 meV left. The size correction (after Kumagai and Oba) uses a static permittivity of 8.8 to 9.5 by axis. Of three sites it is on the one that is lowest at a charge of +2, by 0.92 and 1.15 eV in PBEsol. Its other charges were started only there, and on another site its levels may differ. Of the four sites that O has, only three were calculated.", "VASP then ran HSE06 on two of the defect's structures and on the perfect cell, with the atoms held. Those are the states that were stable in r²SCAN or might become so, and the hybrid hasn't tested any other charge. The valence-band top is the perfect cell's highest level, moved by r²SCAN's step from its k-point to the true top, and the gap of 3.0 eV is HSE06's by our DFT code.", "As the Fermi level rises through the gap, the defect's charge goes from +2 to 0. (+2/0) lies 2.56 eV above the valence-band top and 0.46 eV below the conduction-band bottom. It takes more than one electron at once (negative U), and there the charge +1 lies 0.29 eV higher by a hydrogen-like estimate. No negative state was found to be stable in the gap.", "Counting from the valence-band top, the study from r²SCAN's energies, in the same gap, has (+2/0) at 2.52 eV.", "At a charge of +2, its 4 nearest Zn (at first 2.05 Å away) move about 0.65 Å outwards. At a charge of 0, its 4 nearest Zn (at first 2.05 Å away) move by up to 0.4 Å outwards and 0.2 Å inwards.", "No run was made at a negative charge, since the search stops where PBEsol shows no level of the defect's own for more electrons, so such a state isn't ruled out.", "HSE06 often makes so wide a gap too narrow, by a few tenths of an eV or, in the widest, by over 2 eV, so levels may lie further from one edge or both than is given, and one just inside the true gap may be missed.", "The remaining notes are on the crystal's structure and ground state.", "Learned potentials relaxed some other structures of this formula and put them higher, and DFT didn't calculate them, so one may still be lower."]}, "run_times": {"this_property": ["Our DFT code, r²SCAN single point (8 atoms, 96 k-points): 8 s on 4 vCPUs (AMD EPYC).", "Our DFT code, HSE06 single point with band energies (8 atoms, 108 k-points, bands at 1 k-point): 39 s on 16 vCPUs (AMD EPYC).", "Our DFT code, r²SCAN single point with band energies (8 atoms, 225 k-points, bands at 4 k-points): 11 s on 4 vCPUs (AMD EPYC).", "Our DFT code, r²SCAN DFPT Γ-point phonons, permittivity and Born charges with their ground state (8 atoms, 135 k-points, further k-points of its own for the field's response): 37 s on 16 vCPUs (AMD EPYC).", "pydefect, finite-size charge corrections, 8 runs: 1 to 2 s each on 4 vCPUs (Intel Xeon), summing to 14 s.", "Its runs, timed or not, include those on the perfect crystal, and the semilocal search for the defect's structures."]}}